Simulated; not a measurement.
{"formula": "Zr5Pd", "space_group": "Cmmm", "property": "electric field gradients and quadrupole couplings", "method": {"name": "r²SCAN", "program": "our DFT code", "known_error": "In our tests on 74 crystals, 83 quadrupole couplings of various elements lay typically 10% from the measured ones, and within 25% four times in five, though small ones can be far off."}, "notes": ["The gradients are for atoms at rest. Vzz is the tensor's principal value of largest size. A coupling is the size of eQVzz/h, for the isotope's tabulated quadrupole moment Q (Stone, IAEA, INDC(NDS)-0833, 2021). A site's number counts its element's sites in the structure's order.", "The gradient at Pd is what is left of large parts that cancel. In our repeats of gradients over 0.3 × 10²¹ V/m² that passed our other checks, our DFT code's and VASP's sizes differed by over a quarter at 3 of 36 sites of Pd and 12 of 55 of Pt."], "caution": "Some of these results are doubtful; see the notes after them.", "structure": {"cell": {"a": 4.906, "b": 15.094, "c": 3.469}, "sites": [["Zr", "2a", 0, 0, 0], ["Zr", "4i", 0, 0.3501, 0], ["Zr", "4j", 0, 0.177, 0.5], ["Pd", "2c", 0.5, 0, 0.5]], "relaxed_in": "r²SCAN", "starting_structure": "a calculated one from the Alexandria database"}, "values": {"sites": {"Zr1": {"Vzz_1e21_V_per_m2": 2.2, "asymmetry": 0.69, "isotope": "91Zr", "quadrupole_coupling_size_MHz": 9.35, "highest_NQR_line_MHz": 2.61}, "Zr2": {"Vzz_1e21_V_per_m2": 4.97, "asymmetry": 0.16, "isotope": "91Zr", "quadrupole_coupling_size_MHz": 21.2, "highest_NQR_line_MHz": 6.32}, "Zr3": {"Vzz_1e21_V_per_m2": 5.94, "asymmetry": 0.55, "isotope": "91Zr", "quadrupole_coupling_size_MHz": 25.3, "highest_NQR_line_MHz": 7.21}, "Pd": {"Vzz_1e21_V_per_m2": -5.44, "asymmetry": 0.92, "Vzz_axis": "along a", "isotope": "105Pd", "quadrupole_coupling_size_MHz": 86.8, "highest_NQR_line_MHz": 23.3}}}, "ground_state": {"method": "r²SCAN", "program": "our DFT code", "energy_above_hull_meV_per_atom": 84, "magnetic_order": "none"}, "notes_on_the_results": {"notes": ["By Löwdin's projections, Pd's d orbitals hold 9.20 electrons, and dxy + dx²−y² − (dxz + dyz)/2 − dz² is 0.00, with z along the axis of Vzz. These counts move charge from anions to cations, so they compare only between sites with like neighbours, and to about 0.03 electron. A positive imbalance makes Vzz more positive, but uneven p orbitals, which aren't counted, often outweigh it.", "At Zr1, Zr2 and Zr3, a coarser mesh of k-points may change the gradient by up to a quarter, or by 0.04 × 10²¹ V/m² where it is small.", "Where the asymmetry is near 1, Vzz's sign and axis say little.", "The remaining notes are on the crystal's structure and ground state.", "Another structure of this formula, one from Alexandria in space group P4/mmm, lies 45 meV per atom below the crystal."]}, "run_times": {"this_property": ["Our DFT code, r²SCAN single point with electric field gradients (6 atoms, 3,072 k-points): 10 s on 16 vCPUs (AMD EPYC).", "Our DFT code, r²SCAN single point with electric field gradients (6 atoms, 1,404 k-points): 49 s on 4 vCPUs (Intel Xeon).", "Our DFT code, r²SCAN single point (6 atoms, 672 k-points): 36 s on 4 vCPUs (Intel Xeon).", "Together these used 8.3 vCPU-minutes."]}}